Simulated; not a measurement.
{"formula": "AgInS2", "space_group": "Pna2_1", "property": "quasiparticle band gap", "method": {"name": "G₀W₀ from r²SCAN with the DFT code's correction for the incomplete basis, without phonons or spin–orbit coupling, but for the values that name the coupling", "program": "The DFT code, with the basis correction from", "known_error": "In our tests on 29 compounds of Ag, G₀W₀ from r²SCAN with the basis correction and the self-energy's diagonal alone missed 16 measured band gaps by 0.2 eV on average (by 7% in the median) and by 0.4 at worst, and was too wide in 4 and too narrow in 12. It lay from 0.27 eV below to 0.70 eV above the 13 measured optical gaps, which excitons can lower, and differed from them by 9% in the median. Spin–orbit coupling was included in those tests."}, "notes": ["For the gap with spin–orbit coupling, each band edge is moved as the coupling moves it in r²SCAN.", "Excitons absorb light below this gap: by some tens of meV in a covalent semiconductor, by up to several tenths of an eV in an oxide, and by 1 to 4 eV where molecular ions or separate groups, such as NO₂⁻ or VO₄³⁻, hold them."], "values": {"band_gap_eV": 1.87, "gap_type": "direct", "valence_top_at": "Γ", "conduction_bottom_at": "Γ", "least_direct_gap_eV": 1.87, "numerical_error_eV": 0.26, "quasiparticle_weight_at_valence_top": 0.75, "quasiparticle_weight_at_conduction_bottom": 0.79, "gap_between_the_same_states_in_r²SCAN_eV": 0.97, "gap_between_the_same_states_with_bare_exchange_eV": 7.6, "band_gap_with_spin_orbit_eV": 1.85, "least_direct_gap_with_spin_orbit_eV": 1.85}, "measured": ["The measured band gap is 1.98 eV, at an unstated temperature, taken here to be of the form with space group Pna2_1 (quoted by Kowalik et al., Chemistry of Materials, 2022).", "A measured gap includes the effects of vibrations and of spin–orbit coupling, which usually narrow it, and an optical one is lower again by the exciton's binding. Where the gap is indirect, a value that isn't said to be direct or indirect may be the lowest direct gap.", "Measured: band gap 1.98 eV (300 K, polarized electroreflectance).", "Measured: band gap 2.01 eV (10 K, photoluminescence).", "Measured: band gap 1.96 eV (orthorhombic, single crystal)."], "structure": {"cell": {"a": 7.049, "b": 8.297, "c": 6.744}, "sites": [["Ag", "4a", 0.0883, 0.124, 0], ["In", "4a", 0.0771, 0.6258, -0.0046], ["S", "4a", 0.0719, 0.6217, 0.3637], ["S", "4a", 0.0892, 0.1285, 0.3786]], "relaxed_in": "r²SCAN", "starting_structure": "a measured one from the Crystallography Open Database"}, "ground_state": {"method": "r²SCAN", "program": "dft", "energy_above_hull_meV_per_atom": 0, "band_gap_eV": 0.97, "magnetic_order": "none"}, "notes_on_the_results": {"notes": ["On 32 k-points, with the screening and the empty bands cut off at 100 eV, G₀W₀'s gap is an unconverged 1.46 eV between the final edge states. Extrapolating the mesh, from 16 and 32 points, changes that by +0.06 eV. The DFT code's own correction for the incomplete basis, taken from two further runs on that finer mesh, one without it and one with it and with the program's own choice of bands and screening cutoff, changes it by +0.36 eV. The numerical error is about ±0.26 eV, mostly from the basis. The basis's share of that error isn't measured for this crystal, but is taken as 40% of the correction, and at least 0.25 eV.", "The compact d levels of Ag converge very slowly with the basis in GW, so where they form a band edge, the gap rests on the DFT code's correction for that basis, and may be off by a few tenths of an eV.", "Spin–orbit coupling changes r²SCAN's gap by under 0.02 eV.", "As is usual, this G₀W₀ takes only the self-energy's diagonal, and linearises the quasiparticle equation. The weights Z are from the runs without the basis correction.", "The DFT code gives the quasiparticle levels and their correction for the basis, and our own scripts extrapolate them in k-points and interpolate them onto a denser mesh of k-points."]}, "run_times": {"this_property": ["G₀W₀@r²SCAN quasiparticle energies with their ground state, 2 runs (16 atoms, 984 bands, 100 eV screening cutoff): 61 s (16 k-points) and 1.9 min (32 k-points) on 16 vCPUs (AMD EPYC).", "r²SCAN single point with band energies (16 atoms, 72 k-points, bands at 7 k-points): 37 s on 4 vCPUs (AMD EPYC).", "G₀W₀@r²SCAN quasiparticle energies without the basis correction, with their ground state (16 atoms, 32 k-points, 984 bands, 100 eV screening cutoff): 4.2 min on 4 vCPUs (Intel Xeon).", "G₀W₀@r²SCAN quasiparticle energies with the basis correction, with their ground state (16 atoms, 32 k-points, 572 bands, 100 eV screening cutoff): 3.3 min on 4 vCPUs (Intel Xeon).", "r²SCAN+SOC single point with band energies (16 atoms, 36 k-points, with a search for the band edges over many further k-points): 36 s on 16 vCPUs (AMD EPYC).", "Together these used 89 vCPU-minutes."]}}